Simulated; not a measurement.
{"formula": "ScAg2Zn9", "space_group": "R-3m", "property": "plasma frequency and Fermi velocity", "method": {"name": "r²SCAN", "program": "The DFT code and BoltzTraP2 26.3.1", "known_error": "In our tests on 28 metals, its plasma frequencies missed the measured ones by 13% in the median and were mostly too high, most of all in the magnets Fe and FeSn, at 1.7 and 2.6 times the measured."}, "notes": ["BoltzTraP2 interpolated the bands from 2128 irreducible k-points. The sums over the Fermi surface are at 300 K, without spin–orbit coupling. The plasma frequency is Drude's, unscreened. All electrons are taken to have one mean free path λ, which isn't calculated. Correlations that make electrons heavier are left out."], "structure": {"cell": {"a": 5.08, "c": 24.614}, "sites": [["Sc", "3a", 0, 0, 0], ["Ag", "6c", 0, 0, 0.138], ["Zn", "3b", 0, 0, 0.5], ["Zn", "6c", 0, 0, 0.3333], ["Zn", "18h", 0.1645, 0.8355, 0.2481]], "relaxed_in": "r²SCAN", "starting_structure": "a calculated one from the Alexandria database"}, "values": {"plasma_frequency_eV": 3.45, "rms_fermi_velocity_1e5_m_per_s": 5.71, "resistivity_times_mean_free_path_1e-16_ohm_m2": 24.9, "lowest_plasma_frequency_eV": 3.4, "highest_plasma_frequency_eV": 3.48, "resistivity_times_mean_free_path_along_best_axis_1e-16_ohm_m2": 24.1, "resistivity_times_mean_free_path_along_worst_axis_1e-16_ohm_m2": 26.8}, "ground_state": {"method": "r²SCAN", "program": "dft", "energy_above_hull_meV_per_atom": 25, "magnetic_order": "none"}, "notes_on_the_results": {"notes": ["The plasma frequency is 3.48 eV in the ab plane and 3.40 along c, with a root mean square of 3.45. On their own k-mesh, these sums have 0.21 states per eV and atom at the Fermi level.", "The resistivity times λ is 24.1 × 10⁻¹⁶ Ω m² in the ab plane and 26.8 along c, with a harmonic mean of 24.9."]}, "run_times": {"this_property": ["r²SCAN single point with band energies (12 atoms, 256 k-points, bands at 58 k-points): 22 s on 4 vCPUs (AMD EPYC).", "r²SCAN single point with band energies, 9 runs (12 atoms, 256 k-points): from 10 s (bands at 132 k-points) to 30 s (bands at 1,064 k-points) on 16 vCPUs (AMD EPYC), summing to 3.0 min.", "BoltzTraP2, band interpolation and Boltzmann transport, 5 runs (12 atoms, 3 bands): from 4 s (290 irreducible k-points) to 24 s (2,128 irreducible k-points) on 4 vCPUs (AMD EPYC), summing to 45 s.", "Together these used 52 vCPU-minutes."]}}